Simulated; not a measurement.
{"formula": "CaSb2O6", "space_group": "P-31m", "property": "point defect", "of": {"defect": "Li on Ca's site"}, "method": {"name": "r²SCAN supercell at one k-point, searched from several starting structures in PBEsol, corrected for its size, and set against HSE06's band edges", "program": "VASP 6.6.1, with our DFT code for the band edges and the permittivity, and pydefect 0.10.1 for the correction", "known_error": "Twenty-four acceptors' levels were 0.26 eV from measured ones on average, and mostly too deep, and localised holes were up to 0.8 eV too deep; formation energies were 0.5 eV off for Schottky and Frenkel pairs, nearly all in halides, and a like calculation of neutral oxygen vacancies was 0.8 eV off."}, "notes": ["Charges from +3 to −1 were calculated, in a supercell of 72 atoms whose images lie 10.1 Å apart. There, at one mean-value k-point, away from Γ, VASP relaxed 16 defect structures with PBEsol, and then, with r²SCAN, the best at each charge that the defect held. A relaxation stops, often at its first step in the second functional, once it is predicted to gain under 4 meV more in the first or 8 meV in the second, and that gain is counted. One that runs out of steps may have up to 50 meV left. The size correction (after Kumagai and Oba) uses a static permittivity of 7.1 to 9.8 by axis.", "Each charge's spin was chosen at a k-point that splits degenerate levels, and in PBEsol unless another came close there, so a higher one may be the true one. Only the nearest neighbours are listed, so longer bonds may be left out. HSE06 often makes so wide a gap too narrow, by a few tenths of an eV or, in the widest, by over 2 eV, so levels may lie further from one edge or both than is given, and one just inside the true gap may be missed. The edges' error also passes into the formation energies of charged states, and of those with a shallow or localised carrier.", "The remaining notes are on the crystal's structure and ground state.", "The gap in r²SCAN is typically 20 to 30% too narrow, by our tests."], "caution": "Some of these results are doubtful; see the notes after them.", "values": {"host_band_gap_eV": 4.78, "stable_charges": null, "transition_levels": [{"charges": "+3/+2", "above_valence_band_eV": null, "below_conduction_band_eV": null}, {"charges": "+2/0", "above_valence_band_eV": null, "below_conduction_band_eV": null}, {"charges": "0/-1", "above_valence_band_eV": 1.38, "below_conduction_band_eV": 3.41, "kind": "hole localised at the defect"}], "formation_energy_with_fermi_level_at_valence_band_top_eV": {"+3": 2.02, "+2": null, "+1": 2.93, "0": 2.61, "-1": 3.99}, "formation_energy_with_fermi_level_in_mid_gap_eV": 1.6, "growth_for_these_energies": {"favours_the_defect": "most", "chemical_potentials_from_elements_at_0_K_eV": {"Li": -3.41, "Ca": -6.93}, "in_equilibrium_with": ["O₂ gas at 1000 K and 1 bar", "solid LiSb₃O₈ from the Materials Project", "solid LiSbO₃ from the Materials Project"]}, "unpaired_electrons": {"+3": 2, "0": 1, "-1": 0}, "capture_of_a_carrier": {"charge_before": 0, "captures": "electron", "zero_phonon_line_eV": 3.4, "relaxation_energy_eV": 1.22, "mean_phonon_energy_meV": 58, "huang_rhys_factor": 21.0, "classical_barrier_to_nonradiative_capture_eV": 0.97, "emission_peak_if_radiative_eV": 2.18, "emission_width_at_300_K_eV": 0.7}}, "structure": {"cell": {"a": 5.257, "c": 5.032}, "sites": [["Ca", "1a", 0, 0, 0], ["Sb", "2d", "1/3", "2/3", 0.5], ["O", "6k", 0.3682, 0, 0.2832]], "relaxed_in": "r²SCAN", "starting_structure": "a measured one from the Crystallography Open Database"}, "ground_state": {"method": "r²SCAN", "program": "our DFT code", "energy_above_hull_meV_per_atom": 0, "magnetic_order": "none"}, "notes_on_the_results": {"notes": ["Aligned by the mean electrostatic potential, HSE06's valence-band top lies 0.86 eV below r²SCAN's, and its conduction-band bottom 0.32 eV above r²SCAN's, whose gap is 3.59 eV with the supercell's settings. These values leave out spin–orbit coupling, which hardly changes the ground state's gap. Unless it is said below, a deep level stays put while those edges move, so its depth changes by that edge's shift.", "The level (+2/0) isn't given: a further electron may well be held like the one before it, but this method can't show how deeply. Whatever that state's energy, the charges +3 and +1 cross 0.46 eV above the valence-band top and 4.33 eV below the conduction-band bottom. At the level (0/−1) the hole is localised on a single O (one with 1 Li and 2 Sb neighbours). Its energy is taken from the orbital that it empties, in the distorted cell with that orbital filled, since r²SCAN would spread it out, and moves with the valence-band top from r²SCAN to HSE06.", "At a charge of −1, it has 6 O at 2.35 to 2.44 Å, where Ca had 6 O at 2.40 Å. At a charge of +3, with two unpaired electrons and 67% of the atoms' spin on two O, it has 4 O at 1.99 to 2.50 Å, where Ca had 6 O at 2.40 Å (of which 2 O are now 2.68 Å away), and lies 0.6 Å off the site, and one O atom has moved 1.6 Å off its site, and two O have formed a bond of 1.52 Å. At a charge of 0 the defect has the localised hole. 81% of its orbital is on one O. The O's 2 bonds to Sb, of 1.98 Å, lengthen by 0.12 Å, and its bond to Li, of 2.35 Å, lengthens by 0.26 Å.", "At a charge of 0 the defect can capture an electron from the conduction-band bottom, which frees 3.40 eV. The atoms then move, by 2.4 amu^½ Å in mass-weighted distance, and give 1.22 eV to phonons, so the emission peaks at 2.18 eV. Of that relaxation, 0.34 eV is the correction for the cell's size, mostly for the ions' polarisation beyond it. The motion and its forces are only those within the cell. By the forces that set off that motion, the phonons' mean energy is 58 meV, and so the Huang–Rhys factor is 21. That makes the band 0.63 eV wide at half its height in the cold, and 0.70 eV at 300 K. The two states' parabolas cross 0.97 eV up, which is the classical barrier to capture without light. Any error in HSE06's gap passes into these energies. Stiff modes rule the phonons' mean energy, so the Huang–Rhys factor is a lower bound. In our tests in GaN, this method's emission peaks were 0.15 to 0.9 eV too low.", "These further numbers aren't settled. A state at a charge of +2 isn't counted, since this method can't put a further, loosely held hole on the same footing as the trapped first one. If it is counted, then by r²SCAN's own states, at +3, +2, +1, 0 and −1, without the trapped one, (+3/+2) lies 0.30 eV above the valence-band top, and (+2/0) lies 0.31 eV above the valence-band top.", "There is only a bound on the energy at a charge of +2, so the levels on either side aren't settled. By this method a hole also traps itself in the perfect crystal, by 0.76 eV, so no more than the rest of its depth binds it to the defect.", "These numbers aren't settled, and are only for information. The charges that came out stable are +3, 0 and −1. With the Fermi level at the valence-band top, the formation energy came out at 6.55 eV or less at a charge of +2. A bound isn't a run's energy, but that of the next charge with a weakly bound carrier added. Counted from the valence-band top, the runs put the level (+3/0) at 0.20 eV.", "O₂ is taken as no richer than at 1000 K and 1 bar, and all else is at 0 K. With the Fermi level less than 0.79 eV below the conduction-band bottom its energy is below zero, so it would form until it had pushed the Fermi level back."]}, "run_times": {"this_property": ["Our DFT code, r²SCAN single point (9 atoms, 96 k-points): 4 s on 4 vCPUs (AMD EPYC).", "Our DFT code, HSE06 single point with band energies (9 atoms, 4×4×4 k-mesh, bands at 2 k-points): 21 s on 16 vCPUs (AMD EPYC).", "Our DFT code, r²SCAN single point with band energies (9 atoms, 150 k-points, bands at 4 k-points): 7 s on 4 vCPUs (AMD EPYC).", "Our DFT code, r²SCAN DFPT Γ-point phonons, permittivity and Born charges with their ground state (9 atoms, 96 k-points, further k-points of its own for the field's response): 13 s on 16 vCPUs (AMD EPYC).", "pydefect, finite-size charge corrections, 20 runs: 2 to 3 s each on 4 vCPUs (AMD EPYC), summing to 46 s.", "Its runs, timed or not, include those on the perfect crystal, and any on an element, but not those behind its hull of competing phases."]}}